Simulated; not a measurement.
{"formula": "Sr2YbRuO6", "space_group": "P2_1/c", "property": "refractive index and optical absorption", "method": {"name": "r²SCAN by independent particles, moved to HSE06's gap, without excitons, local fields, phonons or spin–orbit coupling", "program": "dft", "known_error": "We have no test on compounds of ytterbium, and in our tests on 54 other crystals with direct gaps over 1.2 eV, it missed the refractive index measured below the gap by 3% on average."}, "notes": ["Spin–orbit coupling, which is left out, splits a partly filled f shell, and may change the gap and this spectrum markedly.", "The onsets share the error of HSE06's gap. In our one test on a magnet of a 4d or 5d metal HSE06's gap was about 2 eV wider than the measured one, and in 44 magnetic insulators of 3d metals it missed by 0.7 eV on average.", "The remaining notes are on the crystal's structure and ground state.", "r²SCAN binds trivalent Yb too weakly, by about 0.6 eV for each Yb atom beyond its usual error, and divalent YbCl₂ by 0.4, in our tests against measurement. It also puts Yb's filled 4f levels too high, which narrows the gap of a compound of divalent Yb or closes it.", "Beside the open 4f shell of trivalent Ce, Eu or Yb, the gap in r²SCAN usually opens at the 4f levels, and was 4 to 8 times too narrow in our tests on five oxides.", "With spin–orbit coupling a gap in r²SCAN is usually too narrow, so it needn't be nearer the real one than the gap without.", "The magnetic orders were compared without spin–orbit coupling, which is strong on Ru, and can change which is lowest.", "r²SCAN can choose the wrong magnetic order, or give one to a crystal that really has none."], "caution": "Some of these results are doubtful; see the notes after them.", "structure": {"cell": {"a": 5.742, "b": 5.745, "c": 9.918, "beta": 125.07}, "sites": [["Sr", "4e", 0.2569, 0.029, 0.7509], ["Yb", "2a", 0, 0, 0], ["Ru", "2d", 0.5, 0, 0.5], ["O", "4e", 0.1976, 0.0143, 0.2645], ["O", "4e", 0.2673, 0.7052, 0.0342], ["O", "4e", 0.3343, 0.2307, 0.0365]], "relaxed_in": "r²SCAN", "starting_structure": "a calculated one from the Materials Project"}, "values": {"refractive_index_at_long_wavelengths": 2.23, "electronic_permittivity": 4.95, "refractive_index_at_589_nm": 2.36, "refractive_index_at_589_nm_by_polarisation": {"at 53° from c": 2.34, "at 18° from a": 2.36, "along b": 2.37}, "birefringence_at_long_wavelengths": 0.018, "birefringence_at_589_nm": 0.029, "abbe_number": null, "onset_of_direct_absorption_at_1_per_μm_eV": 2.75, "onset_above_band_gap_eV": 0.01, "onset_of_direct_absorption_at_10_per_μm_eV": 3.38, "direct_absorption_at_589_nm_per_μm": 0, "efficiency_of_an_ideal_solar_cell_0.5_μm_thick_by_direct_absorption_percent": 7.8}, "ground_state": {"method": "r²SCAN", "program": "dft", "energy_above_hull_meV_per_atom": 0, "magnetic_order": "antiferromagnetic"}, "notes_on_the_results": {"notes": ["The shift to HSE06's gap, of 1.95 eV, is probably set by d or f levels. It would then be false for the other transitions, and this spectrum far from the real one.", "Every transition is moved up by 1.95 eV, which makes the least direct gap 2.75 eV, as in HSE06. That is also its band gap, to within 0.02 eV.", "The transition across r²SCAN's least direct gap is forbidden or nearly so: its Kane energy 2|p|²/m is under 0.01 eV. No transition at that point up to 3.0 eV higher has a mean Kane energy of 1 eV.", "Up to 10 eV, the mean ε₂, smoothed, has peaks of 1.1 at 2.9 eV, 4.0 at 3.8 eV, 4.7 at 5.0 eV and 3.1 at 6.8 eV.", "The mean index rises by 0.1507 from 656 to 486 nm, for an Abbe number of 9.0, which doesn't count, since the crystal absorbs at or near those wavelengths.", "Sunlight (AM1.5G) offers 3.7 mA/cm² above the band gap of 2.74 eV, of which a film 500 nm thick on a mirror, with no reflection at its front, absorbs 3.5. With only the radiative loss of a perfect absorber with that gap, a film's efficiency would be 7.8%. That is as uncertain as the absorption near the edge.", "The shift exceeds the gap that it corrects, so the strength of the absorption near the edge is uncertain. Where that absorption is strong, the index is uncertain too, even at long wavelengths. In a magnet one shift for all transitions is crude, and those within an ion's own shell, which colour many such crystals, are missing. Its magnetic order, with its orbitals, has less symmetry than the given structure, and so adds to any difference between polarisations. Domains, or warmth, would average that part out. r²SCAN misplaces the f levels of Yb, so the transitions from or to them are unreliable.", "The remaining notes are on the crystal's structure and ground state.", "The ground state's band edges weren't searched for again with spin–orbit coupling, so its gap with that may be too wide."]}, "run_times": {"this_property": ["HSE06 single point with band energies (40 atoms, 16 k-points, bands at 4 k-points, spin-polarised): 46 min on 32 vCPUs (AMD EPYC).", "r²SCAN single point with independent-particle optics, 2 runs (40 atoms, 75 k-points, spin-polarised): 5.5 min (1 k-point for the optics, 131 empty bands) and 1.8 h (196 empty bands) on 16 vCPUs (AMD EPYC).", "Together these used 55 vCPU-hours."]}}